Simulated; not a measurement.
{"formula": "Fe(NH3)2PO4", "space_group": "P2_1/c", "property": "magnetic ground state among collinear orders", "method": {"name": "r²SCAN+U (U = 2.5 eV on Fe)", "program": "dft", "known_error": "On oxides and halides with a U in our tests, it told rightly whether a magnet has a net moment or is an antiferromagnet in 158 of 184, missed measured ordered moments by 0.3 μB on average, and gave an order to 10 of 11 that really have none. Its competing phases and elements may have used any of our builds. Put on one zero, their energies agreed within 0.13 meV per atom in nine of ten, but about one magnetic run in fifty ended in another state."}, "notes": ["The moments are spins alone, and a site's is that within a sphere whose radius is about 0.4 of its atom's shortest bond.", "A label such as O1 counts that element's sites, in the structure's order.", "In our tests on oxides, the gap in r²SCAN with a U missed measured ones by 0.5 eV on average, and was about as often too wide as too narrow."], "caution": "Some of these results are doubtful; see the notes after them.", "structure": {"cell": {"a": 6.386, "b": 10.148, "c": 9.637, "beta": 128.25}, "sites": [["Fe", "4e", 0.1656, 0.1581, 0.4115], ["P", "4e", 0.209, 0.6619, 0.9592], ["O", "4e", 0.0603, 0.7187, 0.3379], ["O", "4e", 0.126, 0.5353, 0.8468], ["O", "4e", 0.1469, 0.6501, 0.0899], ["O", "4e", 0.4879, 0.1819, 0.4261], ["N", "4e", 0.2336, 0.1439, 0.0126], ["N", "4e", 0.4171, 0.1034, 0.687], ["H", "4e", 0.1444, 0.0778, 0.9111], ["H", "4e", 0.156, 0.1358, 0.0781], ["H", "4e", 0.3261, 0.025, 0.6956], ["H", "4e", 0.4025, 0.5733, 0.7751], ["H", "4e", 0.4328, 0.127, 0.0995], ["H", "4e", 0.4441, 0.1761, 0.77]], "relaxed_in": "r²SCAN+U (U = 2.5 eV on Fe)", "starting_structure": "a calculated one from the Materials Project"}, "values": {"magnetic_order": "antiferromagnetic", "kind_of_order_is_decided_in_this_method": true, "net_moment_μB_per_formula_unit": 0.0, "site_moments_μB": {"Fe": [4.03, -4.03], "O1": [0.07, -0.07], "O2": [0.07, -0.07], "O3": [0.08, -0.08], "O4": [0.07, -0.07], "N1": [0.03, -0.03], "N2": [0.03, -0.03]}, "list_of_orders": [{"order": "the ground state's order (spins opposed in all of the Fe–Fe pairs at 4.71 Å, none at 4.74 Å and none at 5.17 Å)", "energy_meV_per_magnetic_atom": -13.7}, {"order": "spins opposed in all of the Fe–Fe pairs at 4.71 Å, none at 4.74 Å and half at 5.17 Å", "energy_meV_per_magnetic_atom": -13.1}, {"order": "spins opposed in none of the Fe–Fe pairs at 4.71 Å, all at 4.74 Å and half at 5.17 Å", "energy_meV_per_magnetic_atom": -12.9}, {"order": "spins opposed in none of the Fe–Fe pairs at 4.71 Å, all at 4.74 Å and none at 5.17 Å", "energy_meV_per_magnetic_atom": -12.9}, {"order": "parallel spins", "energy_meV_per_magnetic_atom": 0}]}, "ground_state": {"method": "r²SCAN+U", "program": "dft", "energy_above_hull_meV_per_atom": 0}, "notes_on_the_results": {"notes": ["By their coarse meshes of k-points, the list's energies can be several meV off.", "Spins are opposed in all of the Fe–Fe pairs at 4.71 Å and in none at 4.74 Å. The spins form (100) layers 1.7 to 3.4 Å apart, two up and two down.", "This is the lowest state found from 14 collinear starts. The list's distances and energies, per Fe, are from rougher runs with fewer k-points, on the structure relaxed from parallel spins. With the full k-points, and relaxed only where that promised a gain, this state lies 13.7 meV per Fe below parallel spins. Relaxing this order promised next to no gain, so its structure is the one to which the parallel start relaxed. The list leaves out further states, from −12.9 up."]}}